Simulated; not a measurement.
{"material": "BaSi on AlN(10-10)", "family": "contacts to nitride semiconductors", "design": {"semiconductor": "AlN", "face": "(10-10)", "contact": "BaSi"}, "name": "BaSi on AlN(10-10)", "semiconductor": "AlN", "semiconductor_face": "(10-10)", "contact": "BaSi", "contact_structure": "relaxed from COD 2311051", "contact_space_group": "Cmcm", "spin": "none, so any magnetic order is left out", "terminating_element": null, "segregated_element": null, "method": "Periodic cells of alternating semiconductor and contact, each with two interfaces and its own orientation of the contact, which takes the strain. The learned potential PET-MAD chose each cell's endings and arrangement. Our DFT code then relaxed all but the semiconductor's middle in r²SCAN (PAW, 480 eV). A barrier joins r²SCAN's Fermi level to the bulk's HSE06 band edges through the electrostatic potential in that middle, with spin–orbit coupling in the valence edge. It and the interface energy are means of the cell's two interfaces. The interface energy is against the bulk semiconductor and the strained contact, whose strain energy is the learned potential's, at the chemical potentials given, which are in the middle of any range that is left free, and against the pure element for any added atoms. That with no reservoir has each cell at the potentials that favour it least, of those that the two crystals allow. A relaxation has settled once its forces are under 0.12 eV/Å and the next step promises under 0.03 eV, or once they are under 0.35 eV/Å and two steps have gained under 0.03 eV.", "check_against_measurements": {"summary": "This method failed its comparison with measurements on such contacts. Against published electron barriers of 13 contacts on GaN and AlN, it was 1.16 eV off (root mean square), though studies of n-type and p-type layers differ by more than that among themselves. Within one study, the difference between two contacts was 1.00 eV off, which is worse than the 0.42 eV of predicting none. AlGaN₂, BN, most compounds and interface energies are unchecked. That comparison came before the search was made to favour stoichiometric faces, and a rerun of most of its cases was still worse than predicting none. The calculated gaps of GaN and AlN are 3.15 and 5.61 eV, against a measured 3.43 (Liu et al., MRS Proceedings) and 6.02 (Physical Review B 82, 075208, 2010). So these values are this method's, and aren't known to be a real contact's.", "properties": {}}, "notes": ["every interface is clean and at 0 K; the search lets the outer 3 to 4 Å of each crystal mix, which for a reactive metal can take up most or all of the contact, as that may be only 11 Å thick", "the search is short and can miss the lowest arrangement, and the barriers have no image lowering or band bending", "the k-mesh is shifted to leave out the zone's centre, so states at a band's very edge aren't sampled; a negative barrier means that the Fermi level lies in the band, and its size is rough", "VASP supplied the band edges' small steps from the k-mesh to the true extrema, and the spin–orbit shift", "in choosing the cells, any more or less N than a stoichiometric face has was priced at whichever end of the semiconductor's range of chemical potentials favours it least"], "electron_barrier_eV": 2.34, "hole_barrier_eV": 3.27, "hse06_band_gap_eV": 5.61, "interface_energy_J_per_m2": 1.72, "interface_energy_with_no_reservoir_J_per_m2": 1.86, "values_are": "means over the cells", "cells_without_a_result": 0, "barrier_standard_error_eV": 0.29, "barrier_standard_error_is": "from these cells' scatter", "chemical_potentials_against_the_elements_eV": {"Al": -1.63, "N": -1.63, "Ba": -0.53, "Si": -0.53}, "cells": [{"contact_face": "(010)", "contact_strains_percent": [-0.1, -1.7], "area_angstrom2": 61.8, "formula": "Al72Ba18N72Si18", "electron_barrier_eV": 2.05, "hole_barrier_eV": 3.56, "interface_energy_J_per_m2": 1.63, "k_mesh": [6, 2, 1], "largest_force_eV_per_angstrom": 0.048, "relaxation_settled": true, "thickest_mixed_layer_angstrom": 0.0, "contact_atoms": 36, "contact_atoms_over_3.6_angstrom_from_the_semiconductors": 25, "structure_from_the_learned_potential": {"lattice_angstrom": [[0.0, 4.974, 0.0], [-12.424, 0.0, 0.0], [-3.279, 2.492, 42.819]], "species": ["Si", "Si", "Si", "Si", "Si", "Si", "Ba", "Ba", "Ba", "N", "Al", "N", "N", "Al", "Al", "N", "Al", "N", "N", "Al", "Al", "N", "Al", "N", "Al", "Al", "Al", "N", "N", "N", "N", "Al", "Al", "N", "N", "N", "N", "Al", "Al", "Al", "Al", "Al", "N", "Al", "N", "Al", "N", "Al", "N", "Al", "N", "Al", "N", "Al", "N", "Al", "N", "Al", "N", "Al", "N", "Al", "N", "Al", "N", "Al", "N", "Al", "N", "Al", "N", "Al", "N", "Al", "N", "Al", "N", "Al", "N", "Al", "N", "Al", "N", "Al", "N", "Al", "N", "Al", "N", "Al", "N", "Al", "N", "Al", "N", "Al", "N", "Al", "N", "Al", "N", "Al", "N", "Al", "N", "Al", "N", "Al", "N", "Al", "N", "Al", "N", "Al", "N", "Al", "N", "Al", "N", "Al", "N", "Al", "Al", "Al", "Al", "N", "N", "N", "N", "Al", "N", "Al", "N", "N", "Al", "N", "Al", "N", "Al", "Al", "Al", "N", "Al", "N", "N", "Al", "Al", "N", "N", "Al", "N", "Al", "N", "Ba", "Ba", "Ba", "Si", "Si", "Si", "Si", "Si", "Si", "Ba", "Ba", "Ba", "Ba", "Ba", "Ba", "Si", "Si", "Si", "Si", "Si", "Si", "Ba", "Ba", "Ba", "Ba", "Ba", "Ba"], "cartesian_positions_angstrom": [[-4.248, 0.125, -16.005], [-8.372, 0.123, -15.998], [-0.098, 0.116, -15.948], [-6.301, 0.144, -14.652], [-2.243, 0.136, -14.604], [-10.385, 0.138, -14.592], [-0.136, 2.618, -13.648], [-8.263, 2.622, -13.571], [-4.331, 2.622, -13.561], [-6.215, 3.054, -11.272], [-6.22, 4.888, -11.237], [-3.108, 3.068, -11.188], [-9.317, 3.075, -11.162], [-3.064, 4.883, -11.142], [-9.363, 4.882, -11.1], [-0.001, 3.084, -11.098], [-12.419, 4.851, -10.864], [-4.659, 0.59, -10.431], [-7.77, 0.593, -10.415], [-4.677, 2.501, -10.341], [-7.744, 2.502, -10.335], [-1.564, 0.604, -10.308], [-1.58, 2.498, -10.306], [-10.863, 0.607, -10.287], [-10.849, 2.498, -10.301], [-4.669, 4.968, -8.535], [-7.755, 4.968, -8.524], [-4.668, 3.076, -8.543], [-7.754, 3.076, -8.536], [-1.564, 3.08, -8.504], [-10.864, 3.08, -8.498], [-1.576, 4.967, -8.452], [-10.852, 4.968, -8.44], [-6.21, 0.596, -7.658], [-3.133, 0.6, -7.636], [-0.005, 0.597, -7.625], [-9.293, 0.6, -7.63], [-6.21, 2.496, -7.621], [-3.124, 2.499, -7.615], [-9.302, 2.5, -7.612], [-0.003, 2.5, -7.607], [-6.211, 0.012, -5.824], [-6.211, 3.087, -5.843], [-3.113, 0.011, -5.812], [-3.109, 3.088, -5.838], [-0.001, 0.008, -5.803], [-0.001, 3.087, -5.832], [-9.311, 0.01, -5.809], [-9.315, 3.088, -5.836], [-7.765, 2.501, -4.931], [-7.765, 0.602, -4.931], [-4.659, 2.501, -4.931], [-4.659, 0.602, -4.931], [-1.553, 2.501, -4.931], [-1.553, 0.602, -4.931], [-10.871, 2.501, -4.931], [-10.871, 0.602, -4.931], [-4.659, 0.014, -3.138], [-4.659, 3.089, -3.138], [-1.553, 0.014, -3.138], [-1.553, 3.089, -3.138], [-10.871, 0.014, -3.138], [-10.871, 3.089, -3.138], [-7.765, 0.014, -3.138], [-7.765, 3.089, -3.138], [-6.212, 2.501, -2.242], [-6.212, 0.602, -2.242], [-3.106, 2.501, -2.242], [-3.106, 0.602, -2.242], [0.0, 2.501, -2.242], [0.0, 0.602, -2.242], [-9.318, 2.501, -2.242], [-9.318, 0.602, -2.242], [-3.106, 0.014, -0.448], [-3.106, 3.089, -0.448], [0.0, 0.014, -0.448], [0.0, 3.089, -0.448], [-9.318, 0.014, -0.448], [-9.318, 3.089, -0.448], [-6.212, 0.014, -0.448], [-6.212, 3.089, -0.448], [-4.659, 2.501, 0.448], [-4.659, 0.602, 0.448], [-1.553, 2.501, 0.448], [-1.553, 0.602, 0.448], [-10.871, 2.501, 0.448], [-10.871, 0.602, 0.448], [-7.765, 2.501, 0.448], [-7.765, 0.602, 0.448], [-1.553, 0.014, 2.242], [-1.553, 3.089, 2.242], [-10.871, 0.014, 2.242], [-10.871, 3.089, 2.242], [-7.765, 0.014, 2.242], [-7.765, 3.089, 2.242], [-4.659, 0.014, 2.242], [-4.659, 3.089, 2.242], [-3.106, 2.501, 3.138], [-3.106, 0.602, 3.138], [0.0, 2.501, 3.138], [0.0, 0.602, 3.138], [-9.318, 2.501, 3.138], [-9.318, 0.602, 3.138], [-6.212, 2.501, 3.138], [-6.212, 0.602, 3.138], [0.0, 0.014, 4.931], [0.0, 3.089, 4.931], [-9.318, 0.014, 4.931], [-9.318, 3.089, 4.931], [-6.212, 0.014, 4.931], [-6.212, 3.089, 4.931], [-3.106, 0.014, 4.931], [-3.106, 3.089, 4.931], [-1.55, 2.496, 5.803], [-1.552, 0.602, 5.832], [-10.864, 2.499, 5.815], [-10.868, 0.602, 5.839], [-7.767, 2.5, 5.824], [-7.766, 0.601, 5.843], [-4.666, 2.497, 5.806], [-4.662, 0.602, 5.834], [-1.546, 4.988, 7.606], [-4.674, 4.988, 7.609], [-10.852, 4.987, 7.616], [-7.77, 4.985, 7.622], [-4.683, 3.089, 7.626], [-1.542, 3.086, 7.625], [-10.844, 3.088, 7.641], [-7.773, 3.085, 7.657], [-3.119, 2.482, 8.43], [-3.11, 0.596, 8.494], [-12.397, 2.483, 8.462], [-12.411, 0.594, 8.509], [-6.223, 0.592, 8.53], [-6.225, 2.483, 8.512], [-9.311, 0.591, 8.549], [-9.311, 2.484, 8.544], [-3.111, 3.098, 10.272], [-3.12, 4.986, 10.296], [-12.391, 4.988, 10.309], [-6.235, 4.991, 10.33], [-12.411, 3.091, 10.325], [-9.303, 4.99, 10.348], [-6.208, 3.084, 10.398], [-9.317, 3.078, 10.443], [-1.564, 2.368, 10.873], [-4.616, 2.392, 11.049], [-1.552, 0.599, 11.1], [-4.658, 0.593, 11.145], [-10.91, 2.403, 11.184], [-10.87, 0.581, 11.211], [-7.745, 2.405, 11.237], [-7.759, 0.571, 11.267], [-9.527, 0.146, 13.56], [-5.572, 0.143, 13.586], [-1.227, 0.143, 13.639], [-3.438, 2.626, 14.6], [-11.593, 2.632, 14.611], [-7.551, 2.635, 14.645], [-1.314, 2.617, 15.951], [-5.463, 2.622, 15.993], [-9.587, 2.627, 16.006], [-11.662, 0.14, 16.96], [-3.385, 0.138, 16.951], [-7.521, 0.142, 16.983], [-9.588, 2.622, 19.716], [-1.308, 2.621, 19.707], [-5.444, 2.621, 19.717], [-11.662, 0.131, 20.722], [-3.377, 0.131, 20.728], [-7.517, 0.131, 20.728], [-9.589, 0.134, 22.09], [-1.306, 0.134, 22.092], [-5.445, 0.134, 22.097], [-11.661, 2.62, 23.103], [-3.374, 2.62, 23.116], [-7.517, 2.62, 23.104], [-9.587, 0.139, 25.832], [-1.297, 0.136, 25.868], [-5.448, 0.136, 25.863]]}, "structure_relaxed_in_r2scan": {"lattice_angstrom": [[0.0, 4.974, 0.0], [-12.424, 0.0, 0.0], [-3.285, 2.479, 42.636]], "species": ["Si", "Si", "Si", "Si", "Si", "Si", "Ba", "Ba", "Ba", "N", "Al", "N", "N", "Al", "Al", "N", "Al", "N", "N", "Al", "Al", "N", "Al", "N", "Al", "Al", "Al", "N", "N", "N", "N", "Al", "Al", "N", "N", "N", "N", "Al", "Al", "Al", "Al", "Al", "N", "Al", "N", "Al", "N", "Al", "N", "Al", "N", "Al", "N", "Al", "N", "Al", "N", "Al", "N", "Al", "N", "Al", "N", "Al", "N", "Al", "N", "Al", "N", "Al", "N", "Al", "N", "Al", "N", "Al", "N", "Al", "N", "Al", "N", "Al", "N", "Al", "N", "Al", "N", "Al", "N", "Al", "N", "Al", "N", "Al", "N", "Al", "N", "Al", "N", "Al", "N", "Al", "N", "Al", "N", "Al", "N", "Al", "N", "Al", "N", "Al", "N", "Al", "N", "Al", "N", "Al", "N", "Al", "N", "Al", "Al", "Al", "Al", "N", "N", "N", "N", "Al", "N", "Al", "N", "N", "Al", "N", "Al", "N", "Al", "Al", "Al", "N", "Al", "N", "N", "Al", "Al", "N", "N", "Al", "N", "Al", "N", "Ba", "Ba", "Ba", "Si", "Si", "Si", "Si", "Si", "Si", "Ba", "Ba", "Ba", "Ba", "Ba", "Ba", "Si", "Si", "Si", "Si", "Si", "Si", "Ba", "Ba", "Ba", "Ba", "Ba", "Ba"], "cartesian_positions_angstrom": [[-4.247, 0.152, -15.933], [-8.36, 0.15, -15.919], [-0.094, 0.137, -15.856], [-6.294, 0.164, -14.568], [-2.234, 0.16, -14.51], [-10.383, 0.16, -14.495], [-0.12, 2.634, -13.64], [-8.27, 2.649, -13.577], [-4.315, 2.651, -13.571], [-6.212, 3.083, -11.233], [-6.221, 4.916, -11.29], [-3.109, 3.101, -11.154], [-9.314, 3.106, -11.13], [-3.047, 4.917, -11.188], [-9.378, 4.916, -11.142], [-0.0, 3.119, -11.068], [-12.417, 4.895, -10.913], [-4.652, 0.608, -10.43], [-7.773, 0.611, -10.413], [-4.677, 2.519, -10.344], [-7.742, 2.521, -10.338], [-1.556, 0.63, -10.289], [-1.583, 2.525, -10.307], [-10.867, 0.633, -10.266], [-10.847, 2.525, -10.302], [-4.666, 4.977, -8.573], [-7.756, 4.977, -8.561], [-4.666, 3.084, -8.523], [-7.756, 3.085, -8.517], [-1.562, 3.089, -8.48], [-10.864, 3.089, -8.474], [-1.572, 4.976, -8.472], [-10.854, 4.976, -8.458], [-6.209, 0.6, -7.661], [-3.133, 0.602, -7.633], [-0.004, 0.6, -7.612], [-9.291, 0.602, -7.626], [-6.21, 2.502, -7.632], [-3.122, 2.503, -7.622], [-9.302, 2.504, -7.619], [-0.002, 2.504, -7.611], [-6.211, 0.014, -5.846], [-6.211, 3.087, -5.831], [-3.114, 0.012, -5.83], [-3.109, 3.089, -5.824], [-0.001, 0.01, -5.816], [-0.001, 3.089, -5.816], [-9.31, 0.012, -5.826], [-9.315, 3.089, -5.822], [-7.765, 2.501, -4.931], [-7.765, 0.602, -4.931], [-4.659, 2.501, -4.931], [-4.659, 0.602, -4.931], [-1.553, 2.501, -4.931], [-1.553, 0.602, -4.931], [-10.871, 2.501, -4.931], [-10.871, 0.602, -4.931], [-4.659, 0.014, -3.138], [-4.659, 3.089, -3.138], [-1.553, 0.014, -3.138], [-1.553, 3.089, -3.138], [-10.871, 0.014, -3.138], [-10.871, 3.089, -3.138], [-7.765, 0.014, -3.138], [-7.765, 3.089, -3.138], [-6.212, 2.501, -2.242], [-6.212, 0.602, -2.242], [-3.106, 2.501, -2.242], [-3.106, 0.602, -2.242], [0.0, 2.501, -2.242], [0.0, 0.602, -2.242], [-9.318, 2.501, -2.242], [-9.318, 0.602, -2.242], [-3.106, 0.014, -0.448], [-3.106, 3.089, -0.448], [0.0, 0.014, -0.448], [0.0, 3.089, -0.448], [-9.318, 0.014, -0.448], [-9.318, 3.089, -0.448], [-6.212, 0.014, -0.448], [-6.212, 3.089, -0.448], [-4.659, 2.501, 0.448], [-4.659, 0.602, 0.448], [-1.553, 2.501, 0.448], [-1.553, 0.602, 0.448], [-10.871, 2.501, 0.448], [-10.871, 0.602, 0.448], [-7.765, 2.501, 0.448], [-7.765, 0.602, 0.448], [-1.553, 0.014, 2.242], [-1.553, 3.089, 2.242], [-10.871, 0.014, 2.242], [-10.871, 3.089, 2.242], [-7.765, 0.014, 2.242], [-7.765, 3.089, 2.242], [-4.659, 0.014, 2.242], [-4.659, 3.089, 2.242], [-3.106, 2.501, 3.138], [-3.106, 0.602, 3.138], [0.0, 2.501, 3.138], [0.0, 0.602, 3.138], [-9.318, 2.501, 3.138], [-9.318, 0.602, 3.138], [-6.212, 2.501, 3.138], [-6.212, 0.602, 3.138], [0.0, 0.014, 4.931], [0.0, 3.089, 4.931], [-9.318, 0.014, 4.931], [-9.318, 3.089, 4.931], [-6.212, 0.014, 4.931], [-6.212, 3.089, 4.931], [-3.106, 0.014, 4.931], [-3.106, 3.089, 4.931], [-1.55, 2.496, 5.817], [-1.552, 0.602, 5.818], [-10.864, 2.499, 5.834], [-10.868, 0.601, 5.828], [-7.767, 2.5, 5.845], [-7.766, 0.6, 5.832], [-4.666, 2.498, 5.823], [-4.662, 0.602, 5.822], [-1.548, 4.99, 7.614], [-4.673, 4.99, 7.62], [-10.856, 4.989, 7.627], [-7.77, 4.988, 7.633], [-4.683, 3.088, 7.623], [-1.544, 3.087, 7.614], [-10.847, 3.087, 7.64], [-7.772, 3.086, 7.659], [-3.117, 2.488, 8.454], [-3.11, 0.602, 8.476], [-12.405, 2.489, 8.488], [-12.414, 0.6, 8.49], [-6.222, 0.598, 8.514], [-6.222, 2.49, 8.547], [-9.312, 0.596, 8.53], [-9.313, 2.49, 8.579], [-3.108, 3.12, 10.257], [-3.122, 5.011, 10.307], [-12.392, 5.011, 10.318], [-6.238, 5.009, 10.338], [-12.421, 3.112, 10.312], [-9.305, 5.005, 10.353], [-6.205, 3.1, 10.394], [-9.321, 3.092, 10.438], [-1.57, 2.41, 10.939], [-4.605, 2.426, 11.096], [-1.552, 0.63, 11.081], [-4.662, 0.622, 11.12], [-10.923, 2.429, 11.215], [-10.868, 0.609, 11.179], [-7.743, 2.429, 11.281], [-7.764, 0.598, 11.232], [-9.54, 0.168, 13.589], [-5.562, 0.164, 13.61], [-1.247, 0.153, 13.656], [-3.427, 2.642, 14.531], [-11.6, 2.646, 14.564], [-7.548, 2.65, 14.6], [-1.309, 2.63, 15.904], [-5.468, 2.64, 15.947], [-9.584, 2.645, 15.976], [-11.666, 0.151, 16.941], [-3.383, 0.15, 16.919], [-7.521, 0.154, 16.969], [-9.59, 2.631, 19.652], [-1.31, 2.63, 19.649], [-5.447, 2.631, 19.653], [-11.663, 0.142, 20.66], [-3.379, 0.142, 20.664], [-7.518, 0.143, 20.666], [-9.591, 0.143, 22.035], [-1.308, 0.142, 22.04], [-5.448, 0.143, 22.043], [-11.663, 2.63, 23.047], [-3.376, 2.629, 23.055], [-7.518, 2.63, 23.048], [-9.59, 0.144, 25.706], [-1.305, 0.141, 25.76], [-5.446, 0.14, 25.748]]}}, {"contact_face": "(001)", "contact_strains_percent": [3.1, -1.7], "area_angstrom2": 61.8, "formula": "Al72Ba18N72Si14", "electron_barrier_eV": 2.63, "hole_barrier_eV": 2.98, "interface_energy_J_per_m2": 1.82, "k_mesh": [6, 2, 1], "largest_force_eV_per_angstrom": 0.048, "relaxation_settled": true, "thickest_mixed_layer_angstrom": 0.0, "contact_atoms": 32, "contact_atoms_over_3.6_angstrom_from_the_semiconductors": 24, "structure_from_the_learned_potential": {"lattice_angstrom": [[0.0, 4.974, 0.0], [-12.424, 0.0, 0.0], [1.617, 2.497, 42.766]], "species": ["Ba", "Ba", "Si", "Si", "Si", "Ba", "Ba", "Ba", "Al", "N", "N", "N", "N", "Al", "Al", "Al", "N", "N", "Al", "Al", "N", "N", "Al", "Al", "Al", "N", "N", "Al", "Al", "N", "N", "Al", "N", "N", "N", "N", "Al", "Al", "Al", "Al", "Al", "N", "Al", "N", "Al", "N", "Al", "N", "Al", "N", "Al", "N", "Al", "N", "Al", "N", "Al", "N", "Al", "N", "Al", "N", "Al", "N", "Al", "N", "Al", "N", "Al", "N", "Al", "N", "Al", "N", "Al", "N", "Al", "N", "Al", "N", "Al", "N", "Al", "N", "Al", "N", "Al", "N", "Al", "N", "Al", "N", "Al", "N", "Al", "N", "Al", "N", "Al", "N", "Al", "N", "Al", "N", "Al", "N", "Al", "N", "Al", "N", "Al", "N", "Al", "N", "Al", "N", "Al", "N", "Al", "N", "Al", "Al", "Al", "Al", "N", "N", "N", "N", "Al", "N", "N", "Al", "Al", "N", "N", "Al", "Al", "Al", "N", "N", "Al", "Al", "N", "N", "Al", "Al", "N", "Al", "N", "N", "N", "Al", "Ba", "Ba", "Ba", "Si", "Si", "Si", "Ba", "Ba", "Si", "Si", "Ba", "Ba", "Si", "Si", "Ba", "Ba", "Si", "Si", "Ba", "Ba", "Si", "Si", "Ba", "Ba"], "cartesian_positions_angstrom": [[-11.189, 2.678, -16.324], [-4.942, 0.152, -16.356], [-2.716, 2.653, -16.33], [-8.94, 0.179, -16.071], [-10.471, 0.187, -14.062], [-8.34, 2.661, -13.617], [-0.724, 2.475, -13.545], [-4.492, 2.54, -13.353], [-9.374, 4.914, -11.282], [-6.19, 3.06, -11.241], [-3.11, 3.059, -11.21], [-9.294, 3.073, -11.207], [-0.029, 3.073, -11.156], [-3.115, 4.912, -11.162], [-6.195, 4.89, -11.104], [-12.411, 4.86, -10.969], [-7.782, 0.592, -10.417], [-1.566, 0.6, -10.332], [-10.843, 2.495, -10.373], [-7.762, 2.5, -10.342], [-4.654, 0.597, -10.304], [-10.863, 0.598, -10.332], [-1.577, 2.5, -10.287], [-4.663, 2.496, -10.269], [-7.778, 4.974, -8.539], [-7.756, 3.079, -8.539], [-10.867, 3.076, -8.542], [-10.853, 4.969, -8.499], [-1.565, 4.972, -8.47], [-4.661, 3.085, -8.499], [-1.564, 3.082, -8.502], [-4.661, 4.975, -8.472], [-6.229, 0.599, -7.642], [-3.11, 0.604, -7.613], [-9.31, 0.599, -7.638], [-12.419, 0.596, -7.638], [-9.315, 2.5, -7.632], [-12.412, 2.499, -7.624], [-6.224, 2.497, -7.612], [-3.109, 2.499, -7.594], [-6.217, 0.012, -5.821], [-6.212, 3.088, -5.834], [-3.106, 0.011, -5.804], [-3.107, 3.09, -5.824], [0.003, 0.011, -5.818], [0.0, 3.086, -5.839], [-9.315, 0.012, -5.821], [-9.317, 3.087, -5.844], [-7.765, 2.501, -4.931], [-7.765, 0.602, -4.931], [-4.659, 2.501, -4.931], [-4.659, 0.602, -4.931], [-1.553, 2.501, -4.931], [-1.553, 0.602, -4.931], [-10.871, 2.501, -4.931], [-10.871, 0.602, -4.931], [-4.659, 0.014, -3.138], [-4.659, 3.089, -3.138], [-1.553, 0.014, -3.138], [-1.553, 3.089, -3.138], [-10.871, 0.014, -3.138], [-10.871, 3.089, -3.138], [-7.765, 0.014, -3.138], [-7.765, 3.089, -3.138], [-6.212, 2.501, -2.242], [-6.212, 0.602, -2.242], [-3.106, 2.501, -2.242], [-3.106, 0.602, -2.242], [0.0, 2.501, -2.242], [0.0, 0.602, -2.242], [-9.318, 2.501, -2.242], [-9.318, 0.602, -2.242], [-3.106, 0.014, -0.448], [-3.106, 3.089, -0.448], [0.0, 0.014, -0.448], [0.0, 3.089, -0.448], [-9.318, 0.014, -0.448], [-9.318, 3.089, -0.448], [-6.212, 0.014, -0.448], [-6.212, 3.089, -0.448], [-4.659, 2.501, 0.448], [-4.659, 0.602, 0.448], [-1.553, 2.501, 0.448], [-1.553, 0.602, 0.448], [-10.871, 2.501, 0.448], [-10.871, 0.602, 0.448], [-7.765, 2.501, 0.448], [-7.765, 0.602, 0.448], [-1.553, 0.014, 2.242], [-1.553, 3.089, 2.242], [-10.871, 0.014, 2.242], [-10.871, 3.089, 2.242], [-7.765, 0.014, 2.242], [-7.765, 3.089, 2.242], [-4.659, 0.014, 2.242], [-4.659, 3.089, 2.242], [-3.106, 2.501, 3.138], [-3.106, 0.602, 3.138], [0.0, 2.501, 3.138], [0.0, 0.602, 3.138], [-9.318, 2.501, 3.138], [-9.318, 0.602, 3.138], [-6.212, 2.501, 3.138], [-6.212, 0.602, 3.138], [0.0, 0.014, 4.931], [0.0, 3.089, 4.931], [-9.318, 0.014, 4.931], [-9.318, 3.089, 4.931], [-6.212, 0.014, 4.931], [-6.212, 3.089, 4.931], [-3.106, 0.014, 4.931], [-3.106, 3.089, 4.931], [-1.552, 2.498, 5.804], [-1.552, 0.605, 5.824], [-10.865, 2.5, 5.82], [-10.871, 0.602, 5.834], [-7.767, 2.5, 5.821], [-7.766, 0.601, 5.843], [-4.661, 2.498, 5.817], [-4.66, 0.6, 5.839], [-1.549, 4.988, 7.594], [-10.858, 4.986, 7.611], [-4.669, 4.987, 7.624], [-7.766, 4.989, 7.631], [-7.772, 3.088, 7.637], [-4.663, 3.084, 7.637], [-1.548, 3.092, 7.613], [-10.853, 3.088, 7.642], [-12.421, 2.49, 8.47], [-3.095, 0.598, 8.502], [-12.422, 0.6, 8.501], [-6.229, 2.484, 8.498], [-3.093, 2.488, 8.47], [-6.214, 0.592, 8.541], [-9.327, 0.594, 8.539], [-9.302, 2.49, 8.537], [-12.418, 4.983, 10.271], [-3.081, 4.986, 10.287], [-6.219, 3.086, 10.33], [-0.004, 3.086, 10.3], [-9.319, 4.989, 10.341], [-6.239, 4.984, 10.372], [-3.093, 3.088, 10.331], [-9.3, 3.082, 10.414], [-4.671, 2.375, 10.969], [-10.888, 2.403, 11.091], [-4.631, 0.588, 11.157], [-1.542, 2.427, 11.163], [-7.788, 0.589, 11.206], [-1.549, 0.572, 11.211], [-10.893, 0.574, 11.245], [-7.707, 2.428, 11.28], [-0.181, 0.086, 13.366], [-3.933, 4.964, 13.548], [-8.749, 0.179, 13.617], [-6.626, 2.683, 14.068], [-8.162, 2.677, 16.078], [-1.941, 0.179, 16.336], [-12.131, 2.657, 16.365], [-5.908, 0.206, 16.328], [-0.718, 0.186, 18.387], [-6.988, 2.677, 18.293], [-9.358, 0.186, 18.123], [-3.138, 2.672, 18.134], [-2.162, 0.18, 20.348], [-8.41, 2.669, 20.314], [-6.013, 0.187, 20.395], [-12.172, 2.668, 20.452], [-0.886, 0.184, 22.416], [-7.062, 2.674, 22.457], [-9.458, 0.185, 22.383], [-3.298, 2.667, 22.325], [-2.324, 0.173, 24.383], [-8.49, 2.672, 24.477], [-6.114, 0.184, 24.66], [-12.325, 2.668, 24.635]]}, "structure_relaxed_in_r2scan": {"lattice_angstrom": [[0.0, 4.974, 0.0], [-12.424, 0.0, 0.0], [1.587, 2.469, 42.816]], "species": ["Ba", "Ba", "Si", "Si", "Si", "Ba", "Ba", "Ba", "Al", "N", "N", "N", "N", "Al", "Al", "Al", "N", "N", "Al", "Al", "N", "N", "Al", "Al", "Al", "N", "N", "Al", "Al", "N", "N", "Al", "N", "N", "N", "N", "Al", "Al", "Al", "Al", "Al", "N", "Al", "N", "Al", "N", "Al", "N", "Al", "N", "Al", "N", "Al", "N", "Al", "N", "Al", "N", "Al", "N", "Al", "N", "Al", "N", "Al", "N", "Al", "N", "Al", "N", "Al", "N", "Al", "N", "Al", "N", "Al", "N", "Al", "N", "Al", "N", "Al", "N", "Al", "N", "Al", "N", "Al", "N", "Al", "N", "Al", "N", "Al", "N", "Al", "N", "Al", "N", "Al", "N", "Al", "N", "Al", "N", "Al", "N", "Al", "N", "Al", "N", "Al", "N", "Al", "N", "Al", "N", "Al", "N", "Al", "Al", "Al", "Al", "N", "N", "N", "N", "Al", "N", "N", "Al", "Al", "N", "N", "Al", "Al", "Al", "N", "N", "Al", "Al", "N", "N", "Al", "Al", "N", "Al", "N", "N", "N", "Al", "Ba", "Ba", "Ba", "Si", "Si", "Si", "Ba", "Ba", "Si", "Si", "Ba", "Ba", "Si", "Si", "Ba", "Ba", "Si", "Si", "Ba", "Ba", "Si", "Si", "Ba", "Ba"], "cartesian_positions_angstrom": [[-11.168, 2.712, -16.338], [-4.75, 0.2, -16.178], [-2.63, 2.682, -16.355], [-8.898, 0.213, -16.095], [-10.428, 0.256, -14.074], [-8.276, 2.708, -13.614], [-0.754, 2.599, -13.581], [-4.49, 2.651, -13.358], [-9.365, 4.937, -11.27], [-6.189, 3.087, -11.205], [-3.118, 3.088, -11.172], [-9.291, 3.102, -11.189], [-0.032, 3.099, -11.144], [-3.106, 4.954, -11.229], [-6.188, 4.939, -11.21], [-12.427, 4.892, -10.974], [-7.778, 0.61, -10.406], [-1.566, 0.616, -10.298], [-10.844, 2.516, -10.381], [-7.75, 2.519, -10.34], [-4.653, 0.617, -10.315], [-10.866, 0.616, -10.331], [-1.588, 2.515, -10.287], [-4.668, 2.513, -10.265], [-7.768, 4.982, -8.565], [-7.758, 3.088, -8.523], [-10.869, 3.085, -8.533], [-10.852, 4.978, -8.511], [-1.57, 4.98, -8.48], [-4.661, 3.095, -8.482], [-1.563, 3.09, -8.486], [-4.663, 4.986, -8.512], [-6.224, 0.603, -7.64], [-3.116, 0.606, -7.61], [-9.306, 0.604, -7.639], [-12.418, 0.599, -7.63], [-9.315, 2.506, -7.64], [-12.413, 2.503, -7.628], [-6.223, 2.503, -7.617], [-3.112, 2.503, -7.6], [-6.216, 0.014, -5.836], [-6.213, 3.089, -5.824], [-3.109, 0.012, -5.817], [-3.106, 3.091, -5.814], [0.002, 0.012, -5.827], [0.001, 3.087, -5.829], [-9.314, 0.014, -5.836], [-9.318, 3.087, -5.835], [-7.765, 2.501, -4.931], [-7.765, 0.602, -4.931], [-4.659, 2.501, -4.931], [-4.659, 0.602, -4.931], [-1.553, 2.501, -4.931], [-1.553, 0.602, -4.931], [-10.871, 2.501, -4.931], [-10.871, 0.602, -4.931], [-4.659, 0.014, -3.138], [-4.659, 3.089, -3.138], [-1.553, 0.014, -3.138], [-1.553, 3.089, -3.138], [-10.871, 0.014, -3.138], [-10.871, 3.089, -3.138], [-7.765, 0.014, -3.138], [-7.765, 3.089, -3.138], [-6.212, 2.501, -2.242], [-6.212, 0.602, -2.242], [-3.106, 2.501, -2.242], [-3.106, 0.602, -2.242], [0.0, 2.501, -2.242], [0.0, 0.602, -2.242], [-9.318, 2.501, -2.242], [-9.318, 0.602, -2.242], [-3.106, 0.014, -0.448], [-3.106, 3.089, -0.448], [0.0, 0.014, -0.448], [0.0, 3.089, -0.448], [-9.318, 0.014, -0.448], [-9.318, 3.089, -0.448], [-6.212, 0.014, -0.448], [-6.212, 3.089, -0.448], [-4.659, 2.501, 0.448], [-4.659, 0.602, 0.448], [-1.553, 2.501, 0.448], [-1.553, 0.602, 0.448], [-10.871, 2.501, 0.448], [-10.871, 0.602, 0.448], [-7.765, 2.501, 0.448], [-7.765, 0.602, 0.448], [-1.553, 0.014, 2.242], [-1.553, 3.089, 2.242], [-10.871, 0.014, 2.242], [-10.871, 3.089, 2.242], [-7.765, 0.014, 2.242], [-7.765, 3.089, 2.242], [-4.659, 0.014, 2.242], [-4.659, 3.089, 2.242], [-3.106, 2.501, 3.138], [-3.106, 0.602, 3.138], [0.0, 2.501, 3.138], [0.0, 0.602, 3.138], [-9.318, 2.501, 3.138], [-9.318, 0.602, 3.138], [-6.212, 2.501, 3.138], [-6.212, 0.602, 3.138], [0.0, 0.014, 4.931], [0.0, 3.089, 4.931], [-9.318, 0.014, 4.931], [-9.318, 3.089, 4.931], [-6.212, 0.014, 4.931], [-6.212, 3.089, 4.931], [-3.106, 0.014, 4.931], [-3.106, 3.089, 4.931], [-1.55, 2.499, 5.816], [-1.552, 0.604, 5.814], [-10.866, 2.5, 5.835], [-10.87, 0.602, 5.824], [-7.769, 2.5, 5.836], [-7.765, 0.6, 5.835], [-4.661, 2.498, 5.827], [-4.66, 0.6, 5.829], [-1.547, 4.989, 7.6], [-10.86, 4.989, 7.617], [-4.669, 4.989, 7.628], [-7.767, 4.992, 7.639], [-7.776, 3.089, 7.639], [-4.664, 3.085, 7.629], [-1.543, 3.092, 7.61], [-10.858, 3.089, 7.64], [-12.419, 2.498, 8.511], [-3.095, 0.602, 8.485], [-12.422, 0.608, 8.481], [-6.229, 2.49, 8.512], [-3.089, 2.492, 8.48], [-6.214, 0.597, 8.532], [-9.325, 0.6, 8.523], [-9.313, 2.495, 8.565], [-12.413, 4.998, 10.265], [-3.071, 5.0, 10.286], [-6.215, 3.101, 10.33], [-0.005, 3.102, 10.314], [-9.331, 5.004, 10.339], [-6.238, 5.002, 10.379], [-3.092, 3.101, 10.298], [-9.303, 3.095, 10.407], [-4.655, 2.405, 10.979], [-10.894, 2.449, 11.209], [-4.626, 0.61, 11.142], [-1.553, 2.464, 11.225], [-7.791, 0.612, 11.188], [-1.541, 0.599, 11.171], [-10.893, 0.598, 11.205], [-7.715, 2.448, 11.273], [-0.17, 0.156, 13.358], [-3.914, 5.088, 13.58], [-8.805, 0.215, 13.611], [-6.651, 2.735, 14.067], [-8.182, 2.69, 16.091], [-2.016, 0.184, 16.346], [-12.312, 2.675, 16.18], [-5.915, 0.214, 16.333], [-0.743, 0.202, 18.379], [-6.987, 2.699, 18.302], [-9.391, 0.207, 18.136], [-3.206, 2.682, 18.158], [-2.172, 0.194, 20.37], [-8.414, 2.689, 20.335], [-6.006, 0.203, 20.414], [-12.16, 2.683, 20.41], [-0.893, 0.193, 22.438], [-7.071, 2.688, 22.477], [-9.48, 0.201, 22.396], [-3.328, 2.682, 22.399], [-2.32, 0.199, 24.431], [-8.502, 2.694, 24.507], [-6.096, 0.203, 24.678], [-12.281, 2.678, 24.643]]}}], "notes_on_the_results": {"notes": ["the search could add or remove atoms at the chemical potentials given, as if from a reservoir, and the interface energy includes what that gained; had the two crystals been their only source, with pure elements left over, the same cells would give 1.86 J/m², or less if those elements reacted in turn"]}, "run_times": ["structure search with the learned potential PET-MAD, 2 runs (176 to 180 atoms): 754 to 761 s each on 16 vCPUs (AMD EPYC).", "r²SCAN relaxation in our DFT code, 2 runs (176 to 180 atoms): 381 to 1,210 s each on 16 vCPUs (Intel Xeon).", "r²SCAN single point in our DFT code (180 atoms): 387 s on 16 vCPUs (Intel Xeon).", "r²SCAN single point in our DFT code (176 atoms): 232 s on 16 vCPUs (Intel Xeon)."]}